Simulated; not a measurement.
{"formula": "SrGaF6", "space_group": "R-3m", "property": "orbital make-up of the electronic states", "method": {"name": "r²SCAN, with Löwdin's projections of the states", "program": "our DFT code", "known_error": "In our tests on 61 crystals, our DFT code and VASP agreed within 0.05 eV on a centre and 1 point on a share nine times in ten, but another choice of orbitals often changes a share by 10 to 60% of itself, and typically moves a centre by 0.1 eV, or by 0.3 for an early metal's d and 0.7 for a metal's p."}, "notes": ["Our DFT code projects the states on free atoms' orbitals, made orthogonal by Löwdin's method, and our own script averages over energy, so counts and shares are approximate.", "A shell's centre is the mean energy of the middle 80% of its filled states, over all its element's atoms, and its marks are the means around their 10% and 90% points. Its count includes its share of the bonds, so a formally empty shell has one too.", "What a shell has below the lowest energy that is counted, as in the 2s bands of N, O and F, is left out, so its count can be short.", "Energies are from the Fermi level, and states are counted down to −12 eV, or −17 for Ga 4s. A shell may have gaps between its marks, so its centre is a mean and needn't be a level. Weight in a distant band can pull a mark far out, and the centre too.", "Densities of states are of both spins, and are converged to about 5%, except beside narrow peaks and in dips. Those at the Fermi level are averaged over about 0.1 eV, so beside a steep edge they take in its tail.", "The rest of the states lies in shells that aren't named, such as most elements' outer s, or in no orbital, as between the atoms. Most metals' empty p shells aren't projected on, so their neighbours' counts and shares take in part of that weight.", "The empty d shell of Sr is projected on for the shares, and not for the counts.", "The d shell of Sr is wide enough to take in part of the neighbours' states, so its weight at the Fermi level can be too high.", "The remaining notes are on the crystal's structure and ground state.", "r²SCAN can give a metal moments that are too large, or that the real one lacks, and can choose the wrong order."], "caution": "The crystal's structure or ground state is in some doubt; see the notes after the results.", "structure": {"cell": {"a": 7.032, "c": 7.082}, "sites": [["Sr", "3a", 0, 0, 0], ["Ga", "3b", 0, 0, 0.5], ["F", "18h", 0.1216, 0.8784, 0.6639]], "relaxed_in": "r²SCAN", "starting_structure": "a calculated one from the Alexandria database"}, "values": {"filled_shells": {"Ga 4s": {"electrons_per_atom": 0.4, "centre_eV": -4.92, "lower_mark_eV": -5.1, "upper_mark_eV": -4.4}, "Ga 4p": {"electrons_per_atom": 0.5, "centre_eV": -3.01, "lower_mark_eV": -3.5, "upper_mark_eV": -1.8}, "F 2p": {"electrons_per_atom": 5.6, "centre_eV": -1.65, "lower_mark_eV": -3.6, "upper_mark_eV": -0.5}}, "states_at_the_fermi_level_per_eV_per_atom": 0.56, "mean_states_per_eV_per_atom_in_ranges_from_the_fermi_level": {"−1.5 to 0 eV": 1.46, "−0.3 to 0 eV": 0.59, "0 to 0.3 eV": 0.33, "0 to 1.5 eV": 0.085}, "shares_at_the_fermi_level_percent": {"F 2p": 99, "the rest": 1}, "states_at_the_fermi_level_per_eV_per_atom_of_its_element": {"Sr 4d": 0.008, "Ga 4s": 0.0, "Ga 4p": 0.006, "F 2p": 0.74}}, "ground_state": {"method": "r²SCAN", "program": "our DFT code", "energy_above_hull_meV_per_atom": 108, "magnetic_order": "ferromagnetic", "kind_of_order_is_decided_in_this_method": false}, "notes_on_the_results": {"notes": ["Within 1.5 eV of the Fermi level the density of states, per eV and atom and averaged over about 0.1 eV, is highest (2.18) at −0.75 eV. It stays above half of that from −1.88 to −0.53 eV, which reaches beyond those 1.5 eV. Within 1.5 eV of the Fermi level it is lowest (0.000) at the upper end of that range.", "The remaining notes are on the crystal's structure and ground state.", "The magnetic order is undecided, since the lowest states are too close to rank with confidence.", "The crystal's carriers and moments are those of holes in its anions' p bands. A functional without exact exchange spreads such holes too far, and so can a hybrid on the same symmetric structure. A real crystal would probably trap them, on single anions or in bonds between two, and not be a magnetic metal."]}, "run_times": {"this_property": ["Our DFT code, r²SCAN single point with density of states, 2 runs (8 atoms, 8×8×8 k-mesh, 14×14×14 k-mesh for the density of states, spin-polarised): 23 to 25 s each on 16 vCPUs (AMD EPYC).", "Of these, the runs added for the analysis of the shells (methods run: r²SCAN) used 6.7 vCPU-minutes.", "Of these, the runs added for the analysis of the Fermi level (methods run: r²SCAN) used 6.1 vCPU-minutes.", "A calculation may also rest on runs that weren't added for it."]}}